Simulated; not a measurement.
{"material": "amorphous SiO₂/largely crystalline HfO₂ with an oxide layer of 50% In and 50% Sn", "family": "dipole layers between amorphous silica and largely crystalline hafnia", "design": {"dopant": "Sn", "codopant": "In", "share": 50}, "added_cations_1e14_per_cm2": {"In": 3.63, "Sn": 3.63}, "method": "Learned potentials made this structure. NEP89 quenched the two films, and PET-MAD relaxed them, and then, with every mass set to 25 u, melted the middle of the stack at 5000 K, held it at 3200 K for 4.5 ps, cooled it to 1400 K in 9 ps and then to 100 K, and relaxed it. r²SCAN at 500 eV (PAW, Γ point, dipole correction) then relaxed it for up to 12 steps, towards 0.12 eV/Å. Atoms tagged 0 stayed where the potentials put them, and those tagged 2 moved as one body. The undoped stacks' and crystalline oxides' values were calculated beforehand in the DFT code, with the same PAW files. A threshold shift is the vacuum step of a blank, which is the same stack with a layer of HfO₂, less this stack's.", "check_against_measurements": "This method missed its check: for six elements, differences between mean shifts were 0.32 V off, where 0.25 was allowed and predicting no change gives 0.44. That supports a large change's direction, and not its size. The other quantities are unchecked. No measured shift was compared for In. No measured shift was compared for Sn.", "limits": "There is no silicon channel, gate metal or fixed charge, and the layer was put at the interface by hand. The potentials have no explicit long-range electrostatics. PET-MAD's energies favour large dipoles more than r²SCAN's do, so it probably exaggerates differences between layers. The slab's free faces can set its gap. The melt's height is fixed by an assumed volume for each oxide, which the added thickness mostly repeats.", "note": "This is one small glass. Its step scatters from glass to glass by 0.6 to 1.2 V, depending on the layer, so only the mean of many is a prediction. A state's shares are as the DFT code divides it among the atoms, and another division would give other shares.", "zero_of_the_shifts": "The blank only adds HfO₂ to HfO₂, which should shift nothing, yet its vacuum step lies 0.26 ± 0.05 V from that of the stack with no layer, for an unknown cause. So the zero of these shifts is unsure by about that much, and those from the blank were mostly more negative than the measured ones. This layer's mean shift is negative from the blank and positive from the stack with no layer, so the calculation doesn't show which way it moves a threshold.", "threshold_shift_of_all_cells_V": {"mean": -0.106, "standard_error": 0.069, "cells": 125, "mean_from_the_stack_with_no_layer": 0.149}, "r2SCAN": {"vacuum_step_hafnia_less_silica_eV": -1.122, "slab_gap_eV": 2.821, "highest_filled_state_shares": {"O": 0.95, "Si": 0.0, "Hf": 0.03, "Sn": 0.01, "In": 0.01}, "lowest_empty_state_shares": {"O": 0.58, "Si": 0.01, "Hf": 0.03, "Sn": 0.17, "In": 0.21}, "threshold_shift_V": -0.7, "largest_force_left_eV_per_angstrom": 0.105, "dopants": {"In": {"effective_coordination_number": 4.21, "oxygen_bond_angstrom": 2.076, "share_of_its_oxygens_on_Si": 0.21, "share_of_its_oxygens_on_Hf": 0.36}, "Sn": {"effective_coordination_number": 4.77, "oxygen_bond_angstrom": 2.025, "share_of_its_oxygens_on_Si": 0.06, "share_of_its_oxygens_on_Hf": 0.61}}, "Si_O_Si_bridges": 46, "oxygens_on_one_Si": 4, "O_O_bonds": 0}, "structure_from_the_learned_potentials": {"cell_angstrom": [10.5, 10.5, 29.0], "elements": "O O Si O O O O O O Si Si Si Si O O Si O Si O O O Si Si O O Si O O Si O O O O Si O Si Si O O Si O O O O O O O O Si O O O Si O O O O Si Si Si Si O Si Si O O O O O Si O O Hf O O Hf O Hf Hf O O O Hf Hf O O Hf O Hf O Hf O O O Hf O Hf O O O O O Hf O O O O O O O O O O O O O O O O Hf O O Hf Hf O O O Hf O O Hf Hf O O O Hf O O Hf Hf O Hf Hf Hf O O O O Sn In Sn O O O O In O O O In Sn O Sn O O In", "tags": "1100100101001000111011101110101010011110011010010110010101100001001110102121212121212111222222121111122122221112111121111112112222112222122121221111111111111111111111", "positions_angstrom": [[1.307, 5.964, 18.232], [4.206, 8.665, 9.747], [0.344, 5.976, 6.129], [9.718, 9.804, 5.318], [4.498, 2.388, 10.242], [4.152, 6.838, 7.816], [7.251, 0.693, 5.202], [9.593, 4.535, 10.91], [0.529, 8.757, 7.437], [6.744, 9.849, 11.276], [0.458, 9.596, 8.809], [3.5, 6.407, 6.389], [4.183, 5.305, 11.567], [6.832, 5.11, 6.68], [0.654, 3.058, 7.861], [5.507, 4.121, 6.548], [6.866, 10.19, 9.694], [9.311, 8.478, 10.98], [7.816, 5.444, 9.102], [6.113, 8.684, 7.822], [2.06, 2.274, 10.003], [5.484, 3.486, 9.628], [8.335, 5.493, 10.654], [4.323, 5.068, 5.932], [8.868, 6.984, 10.802], [1.425, 9.492, 11.711], [4.97, 5.408, 13.004], [5.189, 3.599, 8.056], [0.726, 2.074, 9.166], [5.562, 2.706, 5.676], [5.174, 4.939, 10.321], [8.28, 10.356, 7.406], [6.468, 0.765, 11.947], [6.818, 10.139, 8.089], [4.544, 0.043, 5.286], [3.166, 2.625, 11.127], [6.394, 4.628, 13.066], [5.624, 8.787, 11.768], [9.582, 9.152, 9.553], [5.759, 1.071, 5.839], [3.595, 9.379, 7.436], [3.641, 6.81, 11.441], [6.93, 2.886, 10.142], [9.48, 6.137, 7.059], [3.322, 1.763, 12.437], [8.721, 3.647, 7.41], [3.735, 7.748, 5.427], [1.504, 9.432, 10.067], [0.486, 8.895, 5.802], [10.094, 2.142, 10.319], [7.342, 5.301, 11.916], [1.92, 6.02, 6.607], [4.563, 8.34, 8.24], [8.455, 2.468, 12.247], [1.916, 9.595, 5.358], [2.999, 4.218, 11.516], [0.292, 7.362, 5.233], [4.136, 8.343, 11.313], [6.956, 2.264, 11.68], [8.717, 0.44, 5.934], [3.476, 9.358, 5.808], [0.119, 4.393, 5.651], [10.071, 3.192, 6.645], [9.808, 3.085, 11.612], [9.642, 1.796, 5.932], [0.574, 0.648, 8.433], [8.448, 8.796, 14.803], [0.375, 3.255, 12.819], [5.97, 3.146, 12.588], [8.234, 5.179, 7.547], [8.18, 9.286, 11.774], [5.866, 0.78, 7.436], [6.599, 5.948, 22.271], [3.191, 0.116, 15.573], [4.85, 7.061, 21.98], [6.635, 7.029, 18.281], [6.598, 4.575, 23.743], [4.868, 4.426, 19.666], [1.352, 3.284, 23.371], [6.689, 8.466, 19.868], [3.101, 4.575, 23.742], [6.655, 3.128, 19.948], [8.35, 8.534, 23.367], [3.195, 1.855, 18.609], [1.353, 9.789, 21.784], [2.136, 5.325, 14.454], [8.343, 4.297, 19.544], [10.114, 5.606, 20.162], [3.099, 5.948, 22.269], [3.1, 9.825, 23.743], [10.1, 0.701, 22.267], [10.1, 4.577, 23.744], [3.1, 2.134, 23.798], [6.6, 7.384, 23.796], [1.252, 9.803, 19.676], [1.352, 4.539, 21.787], [8.056, 4.944, 16.11], [8.582, 5.829, 18.152], [4.8, 5.962, 18.252], [3.093, 3.218, 20.066], [0.858, 8.587, 18.028], [8.348, 4.539, 21.788], [8.35, 3.284, 23.371], [10.107, 0.438, 20.132], [10.1, 2.136, 23.795], [3.099, 7.384, 23.794], [4.85, 1.812, 21.981], [10.1, 7.387, 23.795], [6.91, 6.512, 16.411], [8.192, 0.647, 18.073], [10.017, 8.411, 20.129], [8.348, 9.789, 21.783], [3.053, 0.482, 20.167], [0.148, 8.367, 11.976], [0.957, 0.226, 12.581], [7.558, 3.522, 17.607], [8.35, 7.063, 21.979], [6.442, 0.08, 16.052], [6.656, 5.678, 19.99], [6.506, 1.87, 18.385], [1.567, 0.644, 18.044], [10.155, 0.346, 16.25], [0.185, 2.194, 17.2], [6.6, 0.698, 22.27], [4.807, 0.587, 18.23], [1.285, 8.395, 14.636], [10.099, 9.827, 23.737], [1.351, 8.534, 23.367], [4.85, 9.786, 21.786], [1.352, 1.816, 21.98], [8.371, 9.758, 19.687], [1.345, 4.357, 19.595], [4.851, 4.537, 21.785], [6.601, 2.134, 23.797], [6.601, 9.825, 23.742], [4.851, 8.532, 23.369], [3.068, 5.706, 20.096], [8.35, 1.815, 21.979], [3.1, 0.698, 22.271], [10.098, 7.114, 18.672], [1.35, 7.064, 21.978], [4.968, 9.612, 19.629], [10.099, 5.949, 22.271], [4.851, 3.283, 23.369], [4.802, 3.085, 18.122], [9.787, 3.663, 16.13], [7.069, 4.506, 14.495], [3.134, 8.562, 19.587], [0.553, 4.209, 14.584], [9.957, 7.71, 14.111], [4.824, 9.384, 15.966], [2.944, 9.085, 12.132], [1.804, 3.22, 17.894], [9.644, 5.767, 14.754], [10.054, 3.235, 19.044], [1.485, 9.611, 16.332], [8.486, 8.477, 17.932], [5.347, 8.591, 17.792], [3.084, 7.971, 16.629], [2.179, 1.19, 13.946], [3.07, 6.99, 18.381], [1.329, 2.436, 15.35], [8.322, 9.929, 16.369], [4.7, 8.18, 14.431], [6.606, 0.501, 20.1], [3.001, 7.111, 14.621]]}, "structure_after_r2SCAN": {"cell_angstrom": [10.5, 10.5, 29.0], "elements": "O O Si O O O O O O Si Si Si Si O O Si O Si O O O Si Si O O Si O O Si O O O O Si O Si Si O O Si O O O O O O O O Si O O O Si O O O O Si Si Si Si O Si Si O O O O O Si O O Hf O O Hf O Hf Hf O O O Hf Hf O O Hf O Hf O Hf O O O Hf O Hf O O O O O Hf O O O O O O O O O O O O O O O O Hf O O Hf Hf O O O Hf O O Hf Hf O O O Hf O O Hf Hf O Hf Hf Hf O O O O Sn In Sn O O O O In O O O In Sn O Sn O O In", "tags": "1100100101001000111011101110101010011110011010010110010101100001001110102121212121212111222222121111122122221112111121111112112222112222122121221111111111111111111111", "positions_angstrom": [[1.399, 6.097, 18.005], [4.216, 8.667, 9.745], [0.344, 5.976, 6.129], [9.718, 9.804, 5.318], [4.496, 2.397, 10.204], [4.152, 6.838, 7.816], [7.251, 0.693, 5.202], [9.594, 4.569, 10.93], [0.529, 8.757, 7.437], [6.792, 9.876, 11.265], [0.458, 9.596, 8.809], [3.5, 6.407, 6.389], [4.176, 5.319, 11.537], [6.832, 5.11, 6.68], [0.654, 3.058, 7.861], [5.507, 4.121, 6.548], [6.892, 10.22, 9.687], [9.326, 8.493, 10.967], [7.833, 5.458, 9.105], [6.113, 8.684, 7.822], [2.047, 2.265, 9.989], [5.495, 3.495, 9.621], [8.325, 5.513, 10.664], [4.323, 5.068, 5.932], [8.819, 7.015, 10.856], [1.466, 9.498, 11.653], [4.935, 5.387, 12.992], [5.189, 3.599, 8.056], [0.715, 2.075, 9.154], [5.562, 2.706, 5.676], [5.183, 4.952, 10.308], [8.28, 10.356, 7.406], [6.486, 0.776, 11.954], [6.818, 10.139, 8.089], [4.544, 0.043, 5.286], [3.165, 2.647, 11.078], [6.372, 4.629, 13.054], [5.692, 8.782, 11.72], [9.584, 9.138, 9.531], [5.759, 1.071, 5.839], [3.595, 9.379, 7.436], [3.662, 6.84, 11.458], [6.936, 2.895, 10.142], [9.48, 6.137, 7.059], [3.355, 1.8, 12.389], [8.721, 3.647, 7.41], [3.735, 7.748, 5.427], [1.539, 9.418, 10.018], [0.486, 8.895, 5.802], [10.067, 2.167, 10.285], [7.315, 5.299, 11.904], [1.92, 6.02, 6.607], [4.563, 8.34, 8.24], [8.466, 2.494, 12.248], [1.916, 9.595, 5.358], [2.985, 4.246, 11.438], [0.292, 7.362, 5.233], [4.185, 8.365, 11.312], [6.97, 2.275, 11.678], [8.717, 0.44, 5.934], [3.476, 9.358, 5.808], [0.119, 4.393, 5.651], [10.071, 3.192, 6.645], [9.814, 3.098, 11.59], [9.642, 1.796, 5.932], [0.574, 0.648, 8.433], [8.605, 8.816, 14.645], [0.419, 3.235, 12.763], [5.966, 3.144, 12.574], [8.234, 5.179, 7.547], [8.244, 9.36, 11.759], [5.866, 0.78, 7.436], [6.716, 6.17, 22.034], [3.304, 0.165, 15.367], [4.967, 7.284, 21.743], [6.739, 7.22, 18.055], [6.714, 4.797, 23.506], [4.973, 4.619, 19.44], [1.468, 3.507, 23.134], [6.812, 8.679, 19.642], [3.217, 4.798, 23.505], [6.732, 3.334, 19.767], [8.467, 8.757, 23.13], [3.301, 2.048, 18.356], [1.469, 10.012, 21.547], [2.197, 5.321, 14.343], [8.436, 4.502, 19.359], [10.219, 5.809, 19.942], [3.215, 6.17, 22.032], [3.216, 10.047, 23.506], [10.217, 0.924, 22.03], [10.216, 4.8, 23.507], [3.217, 2.357, 23.561], [6.717, 7.607, 23.559], [1.392, 9.981, 19.456], [1.468, 4.761, 21.55], [8.158, 5.083, 15.956], [8.702, 6.007, 17.933], [4.901, 6.164, 18.053], [3.212, 3.426, 19.811], [1.056, 8.687, 17.858], [8.465, 4.762, 21.551], [8.467, 3.506, 23.134], [10.238, 0.647, 19.846], [10.217, 2.358, 23.558], [3.216, 7.606, 23.556], [4.967, 2.035, 21.744], [10.217, 7.61, 23.558], [7.019, 6.676, 16.202], [8.312, 0.868, 17.782], [10.126, 8.615, 19.912], [8.465, 10.011, 21.546], [3.161, 0.698, 19.924], [0.204, 8.354, 11.896], [0.956, 0.237, 12.492], [7.65, 3.718, 17.46], [8.466, 7.286, 21.742], [6.553, 0.114, 15.71], [6.77, 5.892, 19.768], [6.608, 2.081, 18.196], [1.702, 0.76, 17.799], [10.267, 0.387, 16.064], [0.187, 2.219, 17.127], [6.716, 0.921, 22.033], [4.94, 0.787, 18.0], [1.393, 8.361, 14.491], [10.216, 10.05, 23.5], [1.468, 8.757, 23.13], [4.966, 10.008, 21.549], [1.468, 2.038, 21.743], [8.495, 9.965, 19.449], [1.426, 4.519, 19.379], [4.968, 4.759, 21.548], [6.717, 2.357, 23.56], [6.717, 10.048, 23.505], [4.967, 8.754, 23.132], [3.159, 5.912, 19.875], [8.466, 2.038, 21.742], [3.216, 0.921, 22.034], [10.204, 7.295, 18.474], [1.466, 7.287, 21.741], [5.095, 9.811, 19.39], [10.216, 6.172, 22.034], [4.968, 3.506, 23.132], [4.91, 3.284, 17.891], [9.828, 3.675, 16.002], [7.052, 4.512, 14.474], [3.282, 8.753, 19.368], [0.629, 4.207, 14.51], [10.072, 7.691, 13.96], [4.932, 9.438, 15.689], [2.989, 9.137, 12.092], [1.812, 3.329, 17.726], [9.719, 5.769, 14.608], [10.114, 3.397, 18.915], [1.599, 9.664, 16.114], [8.612, 8.661, 17.723], [5.476, 8.785, 17.556], [3.226, 8.038, 16.421], [2.165, 1.234, 13.842], [3.145, 7.159, 18.19], [1.4, 2.463, 15.286], [8.419, 10.039, 16.12], [4.789, 8.173, 14.211], [6.75, 0.711, 19.86], [3.116, 7.079, 14.471]]}, "run_times": ["melt and quench of 2 cells with the learned potential PET-MAD, 64 runs (166 atoms): 2,500 to 6,075 s each on 4 vCPUs (AMD EPYC, Intel Xeon).", "r²SCAN relaxation, 127 runs (166 atoms): 131 to 1,155 s each on 16 vCPUs (AMD EPYC, Intel Xeon).", "HSE06 single point, 4 runs (166 atoms): 437 to 1,219 s each on 16 vCPUs (AMD EPYC, Intel Xeon)."]}